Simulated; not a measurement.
{"fragment": "Ru(cyclo[CCHCHCHCHCH])(chd)", "formula": "RuC12H13", "abbreviations": {"chd": "1,3-cyclohexadiene, C6H8"}, "face": "RuAl(110)", "about": "Part of a network of reactions for the thermal atomic layer deposition of RuAl on itself. The slab was cut from the crystal at rev-vdW-DF2's lattice (a = 2.993 Å), and is 6.3 Å thick, with its lowest 50% of atoms held and Al and Ru outermost. In rev-vdW-DF2 its surface energy is 42% above that of the lowest face that was tried, (100), at chemical potentials midway between those of the film's equilibria with its two neighbouring solids. In rev-vdW-DF2's tests of this slab with Cl, CO and an adatom, a finer k-mesh than the energies' moved an energy of adsorption by up to 0.007 eV (0.4%), a wider cell (where the site was the same) by 0.01 eV (0.6%), and more held layers by 0.05 eV (2.7%), where the percentages are of those energies' mean size. The clean slab has no moment in rev-vdW-DF2, but r²SCAN+rVV10 has a magnetic state that is 1 meV an atom lower, which isn't used.", "method": "Plane-wave PAW DFT. rev-vdW-DF2 made the structures and vibrations, from starts that learned potentials proposed, and r²SCAN+rVV10, optB88-vdW and RPBE are single points on those structures. optB88-vdW is close kin to rev-vdW-DF2, so their agreement shows little, and RPBE has no dispersion, so it binds large fragments too weakly. A star marks what is adsorbed. Each fragment is alone in its cell on a clean face, where a film that grows is crowded and rough. Energies are electronic, with no zero-point energy unless they say so. The slab is Al56Ru56, with its lowest 56 atoms held, in a cell of 1.77 nm² by 25 Å, with a dipole correction. Its k-mesh is 2×2 shifted for structures and 3×3 shifted for energies, which are extrapolated from a Gaussian smearing of 0.2 eV. Each energy had a search for lower electronic states. rev-vdW-DF2's also tested for a magnet, and the other methods have spin only where it found one. Free molecules and solids were relaxed in rev-vdW-DF2 too, in cells and meshes of their own, and each method has one cutoff for them and the slab. Atoms count as bonded within 1.22 times the sum of their covalent radii plus 0.1 Å, and hollows of different stacking aren't told apart. Wavenumbers are with the slab held still, so by the reduced mass the stretch of a bond to one of its atoms is too low, by up to about half where that atom is much the lighter.", "search": "The learned potential PET-MAD relaxed 112 starts, which were made by docking it at random sites. It then tried 96 changes to the lowest. Another learned potential relaxed 144 more starts. DFT relaxed 4 of the proposed structures.", "known_errors": ["Against 9 binding energies of H, O and small molecules on Ru, Rh and Ir, derived from measurements, the mean absolute error was 0.33 eV (29% of the mean size) in rev-vdW-DF2, 0.49 (43%) in r²SCAN+rVV10, 0.33 (29%) in optB88-vdW and 0.29 (25%) in RPBE. In rev-vdW-DF2, all of them were too strong. RPBE's error is mostly that of NH₃ and two alkanes, which it binds too weakly or not at all. In rev-vdW-DF2, 7 differences between them of over 0.2 eV (0.61 on average) were 25% off, and 100% had the right sign. So rev-vdW-DF2 missed our pass mark (0.2 eV and 25%, with differences under 50% off and 85% right in sign). Trends between faces are barely tested. No measured case had a halogen, a precursor or a large ligand, or was on Mo or a compound.", "In all 26 whole reactions that were checked against tabulated enthalpies (of metal halides, carbonyls and RuO₄), all four methods put the way from the gaseous precursor to the film too far uphill, by a mean 1.6 to 1.9 eV a molecule (47% to 57% of the mean size). Their spread doesn't show this error, and how it's shared among the steps is unknown.", "A random 75 early fragments were searched again, about three times as hard and from another seed. In rev-vdW-DF2 that found a state over 0.1 eV lower (3% of a mean formation energy) in 6 of them, by at most 0.8 eV. The larger ones among them had had about 50 to 65 starts on PET-MAD, where later ones have 112."], "first_starts_that_became_something_else_on_PET-MAD": {"Ru(cyclo[CCHCH2CH2CHCH])(cyclo[CCHCHCHCHCH])* + H*": 8, "Ru(cyclo[CCCHCHCHCH])(chd)* + H*": 3, "Ru(cyclo[CCH2CH2CHCHCH])(cyclo[CCHCHCHCHCH])* + H*": 2, "Ru(cyclo[CCHCHCCHCH])(chd)* + H*": 1, "others": 6}, "formation_energy_eV": {"reaction": "Ru(solid) + 12 CH4(g) → Ru(cyclo[CCHCHCHCHCH])(chd)* + 17.5 H2(g)", "rev-vdW-DF2": 10.84, "r²SCAN+rVV10": 12.18, "optB88-vdW": 10.9, "RPBE": 14.71, "range": "3.87 eV, 32% of their mean size (1.34 eV without RPBE)", "signs": "agree"}, "in_rev-vdW-DF2": {"bonded": "Ru to 1 Al and 2 Ru; C to 1 Al; C to 1 Ru (×4); C to 1 Al and 1 Ru", "bonds_to_the_slab_Å": {"Ru1–Ru(s)": [2.48, 2.49], "Ru1–Al(s)": [2.59], "C16–Al(s)": [2.21], "C17–Ru(s)": [2.3], "C19–Ru(s)": [2.17], "C21–Ru(s)": [2.38], "C21–Al(s)": [2.5], "C23–Ru(s)": [2.21], "C25–Ru(s)": [2.26]}, "own_bonds_Å": {"Ru1–C2": 2.23, "Ru1–C4": 2.23, "C2–C4": 1.44, "Ru1–C6": 2.31, "C4–C6": 1.41, "C6–C8": 1.51, "C8–C11": 1.54, "Ru1–C14": 2.31, "C2–C14": 1.41, "C11–C14": 1.51, "Ru1–C16": 2.07, "C16–C17": 1.45, "C17–C19": 1.43, "C19–C21": 1.43, "C21–C23": 1.47, "C16–C25": 1.47, "C23–C25": 1.43}, "bader_charge_e": -0.88, "bader_charges_e": {"Ru1": 0.19, "C2": -0.1, "C4": -0.1, "C6": -0.1, "C8": 0.04, "C11": 0.04, "C14": -0.11, "C16": -0.42, "C17": -0.12, "C19": -0.1, "C21": -0.22, "C23": -0.11, "C25": -0.12}, "work_function_eV": {"clean": 4.91, "with_it": 4.17}, "d_band_centre_of_the_bonded_atoms_when_clean_eV": -0.83, "largest_move_of_a_slab_atom_Å": 0.29, "wavenumbers_cm-1": "58 61 65 103 108 122 158 173 193 199 247 260 273 291 325 326 405 438 476 520 535 556 572 578 620 762 765 782 803 807 810 828 870 882 885 891 891 902 941 956 972 983 993 995 1059 1087 1099 1115 1133 1159 1204 1214 1249 1285 1302 1323 1328 1352 1387 1391 1408 1410 1413 1439 1467 2854 2864 2894 2912 2977 3041 3056 3058 3058 3073 3076 3083 3094", "poses_and_their_eV_above_it_on_the_structures_mesh": [["Ru to 1 Al and 2 Ru; C to 1 Al; C to 1 Ru (×4); C to 1 Al and 1 Ru", 0.0], ["Ru to 2 Al and 2 Ru; C to 1 Ru (×5); H to 1 Ru; C to 1 Al (×2)", 0.18], ["Ru to 2 Al and 2 Ru; C to 1 Ru (×5); C to 1 Al (×2)", 0.19]], "structure_Å": "Ru1 0.00 0.00 1.87; C2 0.59 0.50 3.96; H3 1.55 0.13 4.30; C4 -0.57 -0.36 3.99; H5 -0.48 -1.38 4.36; C6 -1.74 0.12 3.38; H7 -2.58 -0.57 3.25; C8 -2.10 1.59 3.45; H9 -2.79 1.85 2.62; H10 -2.68 1.75 4.38; C11 -0.86 2.51 3.43; H12 -0.94 3.24 2.60; H13 -0.82 3.11 4.36; C14 0.44 1.74 3.31; H15 1.34 2.34 3.14; C16 1.07 -1.76 2.04; C17 0.36 -3.01 2.23; H18 -0.71 -2.96 2.47; C19 1.04 -4.25 2.40; H20 0.53 -5.12 2.81; C21 2.44 -4.24 2.13; H22 2.99 -5.18 2.31; C23 3.23 -3.00 2.22; H24 4.20 -3.06 2.73; C25 2.53 -1.76 2.17; H26 3.00 -0.87 2.58; Al(s) 0.99 -1.32 -0.12; Ru(s) 1.04 1.30 0.02; Ru(s) -1.56 -0.53 0.02; Ru(s) 1.00 -3.98 0.25; Al(s) 3.46 -4.85 -0.08; Ru(s) 3.44 -2.24 0.15"}, "notes_on_the_results": {"doubts": ["It has a ring that lies on the slab, and holds its Ru by only one carbon, so it's well on the way to splitting."]}, "run_times": ["a search for a fragment's poses with the learned potential PET-MAD (138 atoms): 1,396 s on 16 vCPUs (AMD EPYC).", "relaxations with a learned potential, and not DFT (138 atoms): 44 s on one shared H100.", "rev-vdW-DF2 relaxation of a slab, 5 runs (112 to 138 atoms): 59 to 1,218 s each on 16 vCPUs (AMD EPYC, Intel Xeon).", "rev-vdW-DF2 single point on a slab, with a search for lower electronic states, 3 runs (112 to 138 atoms): 43 to 1,091 s each on 16 vCPUs (AMD EPYC, Intel Xeon).", "r²SCAN+rVV10 single point on a slab, with a search for lower electronic states, 2 runs (112 to 138 atoms): 177 to 227 s each on 16 vCPUs (AMD EPYC).", "optB88-vdW single point on a slab, with a search for lower electronic states, 2 runs (112 to 138 atoms): 127 to 302 s each on 16 vCPUs (Intel Xeon).", "RPBE single point on a slab, with a search for lower electronic states, 2 runs (112 to 138 atoms): 69 to 97 s each on 16 vCPUs (AMD EPYC, Intel Xeon).", "rev-vdW-DF2 force constants of an adsorbate by finite differences in the DFT code, 5 runs (138 atoms): 1,156 to 2,902 s each on 16 vCPUs (AMD EPYC, Intel Xeon)."]}